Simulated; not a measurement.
{"formula": "Y3Rh7Ge4", "space_group": "C2/m", "property": "electric field gradients and quadrupole couplings", "method": {"name": "r²SCAN", "program": "dft", "known_error": "In our tests on 74 crystals, 83 quadrupole couplings of various elements lay typically 10% from the measured ones, and within 25% four times in five, though small ones can be far off."}, "notes": ["The gradients are for atoms at rest. Vzz is the tensor's principal value of largest size. A coupling is the size of eQVzz/h, for the isotope's tabulated quadrupole moment Q (Stone, IAEA, INDC(NDS)-0833, 2021). A site's number counts its element's sites in the structure's order."], "caution": "Some of these results are doubtful; see the notes after them.", "structure": {"cell": {"a": 15.293, "b": 4.043, "c": 9.299, "beta": 124.92}, "sites": [["Y", "2a", 0, 0, 0], ["Y", "4i", 0.3318, 0, 0.3367], ["Rh", "2c", 0, 0, 0.5], ["Rh", "4i", 0.1623, 0, 0.4237], ["Rh", "4i", 0.3056, 0, 0.9583], ["Rh", "4i", 0.4933, 0, 0.7217], ["Ge", "4i", 0.1124, 0, 0.8357], ["Ge", "4i", 0.3338, 0, 0.7232]], "relaxed_in": "r²SCAN", "starting_structure": "a calculated one from the Alexandria database"}, "values": {"sites": {"Y1": {"Vzz_1e21_V_per_m2": -7.46, "asymmetry": 0.31}, "Y2": {"Vzz_1e21_V_per_m2": 1.37, "asymmetry": 0.83}, "Rh1": {"Vzz_1e21_V_per_m2": 6.64, "asymmetry": 0.88}, "Rh2": {"Vzz_1e21_V_per_m2": 5.98, "asymmetry": 0.04}, "Rh3": {"Vzz_1e21_V_per_m2": -4.56, "asymmetry": 0.54}, "Rh4": {"Vzz_1e21_V_per_m2": -5.98, "asymmetry": 0.54}, "Ge1": {"Vzz_1e21_V_per_m2": 4.26, "asymmetry": 0.27, "Vzz_axis": "at 89° to its shortest bond (to Rh)", "isotope": "73Ge", "quadrupole_coupling_size_MHz": 20.2, "highest_NQR_line_MHz": 3.34}, "Ge2": {"Vzz_1e21_V_per_m2": -4.75, "asymmetry": 0.44, "Vzz_axis": "towards a neighbouring Rh", "isotope": "73Ge", "quadrupole_coupling_size_MHz": 22.5, "highest_NQR_line_MHz": 3.69}}}, "ground_state": {"method": "r²SCAN", "program": "dft", "energy_above_hull_meV_per_atom": 0, "magnetic_order": "none"}, "notes_on_the_results": {"notes": ["By Löwdin's projections, Ge1's p orbital along the axis of Vzz holds 0.96 electrons, and the two across it 1.00 each on average; Ge2's p orbital along the axis of Vzz holds 1.00 electrons, and the two across it 0.95 each on average. These counts move charge from anions to cations, so they compare only between sites with like neighbours, and to about 0.03 electron. In our tests an imbalance of under 0.2 electron followed the gradient poorly.", "At Y1, Y2, Rh1, Rh2, Rh3 and Rh4, a coarser mesh of k-points may change the gradient by up to a quarter, or by 0.04 × 10²¹ V/m² where it is small.", "Where the asymmetry is near 1, Vzz's sign and axis say little."]}, "run_times": {"this_property": ["r²SCAN single point with electric field gradients, 2 runs (14 atoms): 19 s (384 k-points) and 41 s (882 k-points) on 16 vCPUs (AMD EPYC).", "r²SCAN single point (14 atoms, 384 k-points): 27 s on 16 vCPUs (AMD EPYC).", "Together these used 23 vCPU-minutes."]}}